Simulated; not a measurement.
{"material": "amorphous Si₆₂B₃₀C₈ at 2.505 g/cm³", "nominal_atomic_percent": {"B": 30.0, "C": 8.0, "Si": 62.0}, "how_its_cells_were_made": "Learned potentials (NEPs) cooled 6 melts of about 100 atoms (starting temperature 2600 to 3600 K) at 5.8 to 30 K/ps, at the stated density. Of several coolings of each, the amorphous one of lowest energy was annealed by the learned potential PET-MAD. The amorphous ones were 4 from NEP89 and 2 from the NEP fitted to PBEsol. VASP, in r²SCAN+rVV10 without spin, then relaxed each glass's atoms at 0 K. Springs hindered gas molecules from forming while it was hot. The density is an input. So fast a quench leaves far more dangling bonds than a real film has, and the composition may really crystallise or unmix.", "cell": "Number 3 of 6. One cell's values scatter about the glass's.", "atoms_in_the_cell": {"B": 30, "C": 8, "Si": 62}, "structure": {"method": "A learned potential's quench, last relaxed in r²SCAN+rVV10 by our DFT code.", "cubic_cell_side_angstrom": 11.274, "positions_angstrom": {"B": [[6.71, 3.91, 0.92], [9.1, 2.07, 2.85], [9.85, 6.65, 2.53], [10.27, 7.22, 1.0], [0.23, 6.18, 2.09], [10.64, 2.93, 2.85], [8.85, 6.19, 0.8], [0.53, 6.58, 0.44], [11.15, 3.46, 1.22], [0.91, 4.93, 0.99], [0.54, 1.91, 1.93], [7.72, 9.45, 7.56], [1.94, 5.88, 2.38], [3.47, 2.64, 1.54], [9.33, 3.47, 1.81], [8.79, 10.35, 2.88], [10.59, 1.19, 2.89], [6.7, 3.32, 10.55], [8.18, 4.76, 1.32], [8.42, 1.87, 1.25], [9.26, 0.5, 1.99], [8.15, 3.34, 9.59], [8.79, 7.17, 3.78], [6.85, 2.22, 0.78], [8.96, 0.03, 10.11], [11.21, 1.88, 0.21], [10.9, 0.49, 1.27], [0.52, 9.43, 3.06], [9.57, 0.87, 0.21], [0.0, 8.23, 11.27]], "C": [[7.41, 10.34, 6.19], [7.03, 4.96, 6.74], [8.17, 7.82, 7.19], [5.31, 7.06, 8.21], [6.53, 9.75, 8.73], [4.35, 9.88, 6.7], [5.45, 10.74, 3.88], [5.82, 7.69, 5.27]], "Si": [[2.35, 1.82, 2.96], [10.88, 10.89, 6.49], [4.11, 0.4, 7.35], [5.17, 5.08, 0.18], [6.17, 9.84, 0.71], [0.21, 1.61, 7.62], [8.47, 4.46, 7.93], [4.01, 5.88, 7.48], [4.46, 8.31, 0.22], [2.07, 5.4, 8.74], [0.0, 5.53, 7.57], [9.23, 7.84, 5.59], [2.91, 8.96, 5.94], [9.16, 6.81, 8.49], [7.97, 2.1, 4.49], [6.77, 7.64, 3.61], [2.42, 2.06, 7.06], [6.83, 9.87, 2.88], [5.75, 9.71, 5.48], [0.65, 5.91, 4.07], [4.9, 8.92, 8.27], [8.86, 10.08, 5.04], [5.74, 6.83, 10.07], [11.18, 3.76, 4.59], [1.64, 7.29, 10.11], [2.86, 4.3, 0.77], [8.02, 1.4, 8.81], [7.2, 4.26, 4.99], [5.83, 1.32, 3.96], [2.15, 3.13, 4.96], [2.73, 3.12, 9.21], [2.4, 9.13, 3.57], [6.63, 6.86, 6.83], [5.42, 6.38, 2.2], [5.44, 3.99, 7.25], [5.9, 0.31, 8.98], [10.33, 3.53, 6.78], [0.93, 9.04, 7.15], [5.34, 2.75, 2.14], [8.2, 5.37, 3.17], [1.05, 1.54, 9.86], [3.65, 0.74, 0.9], [9.98, 8.7, 2.65], [0.6, 9.99, 1.03], [3.69, 10.99, 3.06], [7.54, 0.97, 6.51], [3.32, 7.43, 2.18], [7.67, 9.6, 10.26], [8.02, 7.27, 10.55], [5.74, 0.75, 11.24], [3.1, 5.13, 4.16], [10.9, 8.37, 9.15], [5.31, 4.54, 3.63], [9.49, 10.28, 8.51], [4.01, 6.95, 5.4], [11.0, 10.97, 4.09], [2.14, 10.94, 10.78], [5.14, 2.99, 9.34], [3.12, 9.12, 9.81], [0.15, 7.21, 5.94], [9.49, 2.95, 11.1], [5.37, 1.94, 6.13]]}}, "density": {"method": "It's an input.", "g_per_cm3": 2.51}, "pressure": {"method": "The static pressure at that density, in r²SCAN+rVV10 by our DFT code.", "known_error": "It was within 1.5 GPa of VASP's in 19 films. It depends on the quench, and isn't a prediction of a deposited film's stress.", "gpa": -1.2}, "thermal_conductivity": {"method": "Calculated by the harmonic theory of Allen and Feldman, in r²SCAN+rVV10 without spin, by our plane-wave PAW DFT code. That relaxed the cell's atoms again at its volume, to 0.003 eV/Å, and found its force constants by perturbation theory, at 500 eV and the k-point (¼, ¼, ¼). They were interpolated to 4×4×4 wavevectors. The long-ranged forces of the Born charges are left out in this cell, where the filled and empty levels at that k-point, which may be a defect's, lie within 0.5 eV, and the levels there are smeared by 0.05 eV. A mode's diffusivity sums its couplings to the others by the heat flux, and we gave that sum's delta function a Gaussian's standard deviation of 1.3 meV, which is four spacings of the lower half of the modes. The modes have Bose–Einstein statistics, and the structure is frozen at every temperature. Anharmonicity, the long free paths of sound waves, any electrons' heat and a film's interfaces are left out.", "known_error": "It failed its check, and can read far too low. For 17 films of silicon nitride, silicon and carbon at room temperature, it gave a median 0.7 of the measured value, and 0.4 to 1.0 for eight in ten. It told them apart no better than one constant does. Hydrogenated silicon came out at a third of the measured value, and a bulk diamond-like carbon at under a tenth. Three carbon films read 0.8 to 1.5 at room temperature, and 0.4 to 0.9 at 100 K.", "cautions": ["Some of these results are doubtful; see the notes after them."], "at_300_k_w_per_m_k": 0.803, "along_x_y_and_z_at_300_k_w_per_m_k": [0.718, 0.82, 0.871], "by_temperature_w_per_m_k": {"100 K": 0.418, "150 K": 0.588, "200 K": 0.694, "250 K": 0.76, "300 K": 0.803, "400 K": 0.852, "500 K": 0.878, "600 K": 0.892}, "notes_on_the_results": {"cautions": ["In this cell, halving or doubling the Gaussian changes the value at 100 K by 15%."]}}, "run_times": ["r²SCAN+rVV10 relaxation, perturbation theory and Allen–Feldman sums in our DFT code (100 atoms): 527 s on 16 vCPUs (AMD EPYC)."]}